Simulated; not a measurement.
{"series": "The residual resistivity of Ni2Si (δ phase) with defects, about 12 for each 100 of all the crystal's sites", "what_changes": "the defect", "about": "These values are gathered from the members' own records, and the series may have further members that aren't given here. A pair of members is compared in the methods that have both. The methods disagree on it if two put it in opposite orders, each by more than any stated margin, and it's otherwise too close to tell if one is within that margin. Signs are counted likewise. A percentage is null where the mean size is within the margin. Agreement between methods doesn't show that they're right.", "quantities": [{"quantity": "the residual resistivity, in µΩ·cm", "methods_and_checks": [{"for": ["Ni on sites of Si", "Si on sites of Ni", "vacancies on sites of Ni", "vacancies on sites of Si"], "about": "The Kubo–Greenwood formula on plane-wave DFT in VASP, with our own extrapolation from an added scattering rate η to none, in three random supercells of about 200 sites, with their atoms at rest after relaxations by a learned potential and then PBEsol. The cells' scatter leaves a value unsure by several per cent or more, in all the methods alike, so close members' order is unsure. We didn't calculate whether a crystal would hold so much disorder. We compared about 680 of our results with about 3 defects for each 100 sites, in PBEsol, with the dilute limit by another method and program, which they needn't match exactly. In hosts with ample carriers, about 530 defects with no spin gave a median of 0.99 times that limit, with four fifths between 0.78 and 1.22 times, and all between 0.3 and 2.5. Another 70 weak scatterers, whose limit is under 5 µΩ·cm, gave 0.8 to 2.3 times, and 34 that were run with spin 0.2 to 1.9. In semimetals and other hosts with few carriers, 46 gave 0.1 to 3.3 times. That leaves out the cases that we call unresolved and ten whose guests lay in another place, and no larger amount was compared. The functionals share these errors, so their spread is no bound on them. This method narrowly passed its lab check on crystals. r²SCAN (or PBEsol, for three with moments) was off by a factor of 1.32 on average, where our limit for passing is 1.35, against the measured residual resistivities of 21 crystals with 2 to 26% of vacancies or solutes. It gave 0.6 to 1.3 times the measured value, but 3.5 times for one nitride whose perfect crystal is unstable. It put in the right order all ten pairs that differ only in amount, and whose measured values differ by over 20%. None had interstitials or exchanged atoms, and none was of NiAl, TiN, Ru, Mo, Rh or Ir."}, {"for": ["O between the sites"], "about": "The Kubo–Greenwood formula on plane-wave DFT in VASP, with our own extrapolation from an added scattering rate η to none, in three random supercells of about 200 sites, with their atoms at rest after relaxations by a learned potential and then PBEsol. That potential alone chose the place between the sites. The cells' scatter leaves a value unsure by several per cent or more, in all the methods alike, so close members' order is unsure. We didn't calculate whether a crystal would hold so much disorder. We compared about 680 of our results with about 3 defects for each 100 sites, in PBEsol, with the dilute limit by another method and program, which they needn't match exactly. In hosts with ample carriers, about 530 defects with no spin gave a median of 0.99 times that limit, with four fifths between 0.78 and 1.22 times, and all between 0.3 and 2.5. Another 70 weak scatterers, whose limit is under 5 µΩ·cm, gave 0.8 to 2.3 times, and 34 that were run with spin 0.2 to 1.9. In semimetals and other hosts with few carriers, 46 gave 0.1 to 3.3 times. That leaves out the cases that we call unresolved and ten whose guests lay in another place, and no larger amount was compared. The functionals share these errors, so their spread is no bound on them. This method narrowly passed its lab check on crystals. r²SCAN (or PBEsol, for three with moments) was off by a factor of 1.32 on average, where our limit for passing is 1.35, against the measured residual resistivities of 21 crystals with 2 to 26% of vacancies or solutes. It gave 0.6 to 1.3 times the measured value, but 3.5 times for one nitride whose perfect crystal is unstable. It put in the right order all ten pairs that differ only in amount, and whose measured values differ by over 20%. None had interstitials or exchanged atoms, and none was of NiAl, TiN, Ru, Mo, Rh or Ir."}], "members": [{"member": "Ni on sites of Si", "note": "Its moments began parallel, and its electrons' spins never flip. Unaligned moments or spin–orbit coupling could raise the value. r²SCAN tends to overestimate metals' moments. A cell changed its shape by 4%, which a film's surroundings might not allow.", "PBEsol": 61.1, "r²SCAN": 63.5, "LDA": 60.2}, {"member": "O between the sites", "note": "A cell changed its shape by 5%, which a film's surroundings might not allow. A relaxation stopped early, with forces of up to 0.17 eV/Å and pressures of up to 0.5 GPa.", "r²SCAN": 192.0, "PBEsol": 189.0, "LDA": 188.0}, {"member": "Si on sites of Ni", "note": "In the relaxation up to 13 of a cell's atoms on sites moved by over 0.6 Å, so many of its defects may have changed their form, and the name says only how they began. A cell changed its shape by 5%, which a film's surroundings might not allow.", "r²SCAN": 90.2, "PBEsol": 88.3, "LDA": 87.0}, {"member": "vacancies on sites of Ni", "r²SCAN": 82.8, "PBEsol": 79.0, "LDA": 77.6}, {"member": "vacancies on sites of Si", "note": "Its moments began parallel, and its electrons' spins never flip. Unaligned moments or spin–orbit coupling could raise the value. r²SCAN tends to overestimate metals' moments. In the relaxation up to 14% of a cell's atoms on sites moved by over 0.6 Å, so the lattice has partly rebuilt itself, and the name says only how it began. A relaxation stopped early, with forces of up to 0.20 eV/Å and pressures of up to 0.4 GPa.", "PBEsol": 103.0, "r²SCAN": 106.0, "LDA": 101.0}], "agreement": {"margin": 2.0, "all methods": {"on_each_member's_sign": {"agree": 5, "disagree": 0}, "on_each_pair's_order": {"agree": 10, "disagree": 0}}, "r²SCAN against PBEsol": {"on_each_member's_sign": {"agree": 5, "disagree": 0}, "on_each_pair's_order": {"agree": 10, "disagree": 0}, "mean_difference": 2.82, "mean_absolute_difference_as_percent_of_the_mean_size": 2.7, "mean_absolute_difference_in_changes_between_members_as_percent_of_their_mean_size": 1.6}, "LDA against PBEsol": {"on_each_member's_sign": {"agree": 5, "disagree": 0}, "on_each_pair's_order": {"agree": 10, "disagree": 0}, "mean_difference": -1.32, "mean_absolute_difference_as_percent_of_the_mean_size": 1.3, "mean_absolute_difference_in_changes_between_members_as_percent_of_their_mean_size": 0.9}}}]}